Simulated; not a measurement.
{"formula": "UPS", "space_group": "P4/nmm", "property": "optical response and colour of a metal", "method": {"name": "r²SCAN", "program": "dft", "known_error": "In our tests on 21 metals, its reflectance near 633 nm missed the measured one by 4 percentage points in the median, but by 19 to 28 in copper, TiN and AuAl₂, and in an earlier test by 38 in VN."}, "notes": ["The spectrum is that of independent particles, without local fields or spin–orbit coupling. The free electrons' damping isn't calculated, but taken as 0.1 eV. The transitions between bands are smeared by 0.1 eV, and their lifetimes, which would smooth peaks and dips, are left out.", "A reflectance is a flat surface's at normal incidence, and the colour is that of its mirror reflection in daylight. They and ε are means over polarisations. The film is free-standing and has that mean ε, and the sunlight is AM1.5G. The sphere is far smaller than the wavelength, and a value for a range is a mean over photon energy. The dip is the lowest clear local minimum from 390 to 750 nm, and its place is only rough.", "These are the figures of the magnetic order that is given, and can change much with that order. The plasma energy and colour can be far off if the moments are false. Correlation, which makes the electrons of a narrow f band heavier, is left out, so the real plasma energies are probably lower. r²SCAN misplaces the f levels of uranium, so the transitions from or to them are unreliable.", "The lowest plasmon is taken as the first energy at which ε₁ rises through zero with an ε₂ under 2, or under 5 if that zero is sharp. The strongest peak of energy loss can lie far higher. Over 8 eV ε₁ often grazes zero, so the plasmon can be many eV wide, and another zero could have counted. Its energy hasn't been tested against measurement.", "The remaining notes are on the crystal's structure and ground state.", "A real form can lie above another if it is made at high pressure or temperature. DFT can also misrank two forms, as r²SCAN puts rutile above anatase, and hcp Co above bcc.", "A partly filled 5f shell has several states in r²SCAN, and a calculation can end in one that is up to 0.1 eV per atom above the lowest, with another gap and another ranking of the magnetic orders. In our tests, r²SCAN's volumes for metals with moments on uranium ran from 4% too small to 7% too large.", "DFT can miss strong correlation in the 5f bands of uranium, so the real states at the Fermi level may be quite different.", "r²SCAN can give a metal moments that are too large, or that the real one lacks, and can choose the wrong order."], "caution": "The crystal's structure or ground state is in some doubt; see the notes after the results.", "structure": {"origin_choice": 2, "cell": {"a": 3.805, "c": 8.289}, "sites": [["U", "2c", 0.25, 0.25, 0.2703], ["P", "2a", 0.75, 0.25, 0], ["S", "2c", 0.25, 0.25, 0.6301]], "relaxed_in": "r²SCAN", "starting_structure": "a measured one from the Crystallography Open Database"}, "values": {"unscreened_plasma_energy_of_free_electrons_eV": 3.95, "least_unscreened_plasma_energy_over_polarisations_eV": 0.63, "polarisation_of_plasmon_and_onset": "across c", "lowest_plasmon_eV": 18.27, "interband_onset_eV": null, "reflectance_percent": {"450 nm": 30, "550 nm": 32, "633 nm": 44, "650 nm": 46}, "permittivity_at_633_nm": {"ε1": 0.44, "ε2": 7.8}, "dip_in_reflectance": {"wavelength_nm": 480, "reflectance_percent": 29}, "interband_ε2": {"0.5 eV": 26, "0.75 eV": 22, "1 eV": 26, "1.25 eV": 16, "1.5 eV": 12, "2 eV": 7.2, "3 eV": 8.6, "5 eV": 10}, "colour_CIELAB": {"L*": 66, "a*": 9, "b*": 6, "C*": 11}, "sunlight_absorbed_by_an_opaque_piece_percent": 53, "daylight_through_a_10_nm_film_percent": 56, "width_of_hyperbolic_range_eV": 0.05, "absorption_of_a_small_sphere_in_water_um2_per_um3": {"400 to 700 nm": 17, "700 to 1350 nm": 5.9}, "mean_interband_ε2_from_800_to_2500_nm": 20}, "ground_state": {"method": "r²SCAN", "program": "dft", "energy_above_hull_meV_per_atom": 21, "magnetic_order": "ferromagnetic", "kind_of_order_is_decided_in_this_method": false}, "notes_on_the_results": {"notes": ["The free electrons' plasma energy is 3.95 eV (4.8 across c and 0.6 along c). The plasmon is given for light polarised across c, where the crystal conducts best. That polarisation's ε₁ first rises through zero at 2.25 eV, but with an ε₂ of 6.0 that is too damped to count as a plasmon. The lowest zero that is sharp, or has little loss, is the plasmon at 18.27 eV.", "Up to 8 eV, the mean ε₂ of the transitions between bands has local peaks of 28 at 0.9 eV, 9.2 at 3.2 eV and 11 at 4.5 eV. For light polarised across c, the ε₂ of the transitions between bands is already over 1 at 0.3 eV, the lowest energy that is looked at, so no onset is given. A clear window, in which it stays under 1 just above the plasmon, is looked for only where the plasmon lies under 5 eV.", "At 633 nm, by axis, ε is −3.6 + 8.7i across c and 8.6 + 5.9i along c. Depending on the polarisation, it reflects 51% across c and 30% along c, a contrast of 21 points.", "Between 0.5 and 5 eV, a small sphere of it in water absorbs with its most prominent peak at 2.16 eV, where its cross-section for each volume is 24 μm² per μm³ and ε is −1.7 + 6.5i for the polarisation that absorbs most. By 5 eV that cross-section has risen further, to 35. The sphere's plasmon needs ε₁ near −3.5 and a small ε₂.", "From 0.3 eV, the lowest energy that is looked at, to 0.35 eV the crystal is hyperbolic: ε₁ is negative for one polarisation and positive for another, and in both larger in size than ε₂. The loss matters least at 0.30 eV, where ε is −196 + 117i across c and 35 + 21i along c. Its upper end is set by the positive ε₁, and just beyond it ε is 32 + 32i along c.", "The remaining notes are on the crystal's structure and ground state.", "The crystal lies 21 meV per atom above another structure of this formula, one from our own calculations in space group I4mm.", "The ground state's moments on uranium are the spins alone, without the orbital moments that spin–orbit coupling brings. The real moments on uranium, and their order, may be quite different, and in many such metals they vanish.", "The magnetic order is undecided, since the lowest states are too close to rank with confidence.", "Spin–orbit coupling takes the ground state's density of states at the Fermi level from 0.46 to 0.60 per eV per atom."]}, "run_times": {"this_property": ["r²SCAN single point with independent-particle optics (6 atoms, 784 k-points, 59 empty bands, spin-polarised): 67 min on 4 vCPUs (AMD EPYC)."]}}